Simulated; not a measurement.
{"formula": "InGaAs2", "space_group": "I-42d", "property": "vacancy", "of": {"defect": "In vacancy", "charge": 0}, "method": {"name": "r²SCAN+rVV10 supercell, relaxed in a fixed cell", "program": "our DFT code", "known_error": "In 25 pure metals the vacancy's energy was 0.3 eV from the measured one on average and up to 1.1 eV off, and five vacancies other than O's in compounds with a gap were 0.2 to 1.1 eV too low; no alloy or metallic compound was checked, and of magnetic compounds only two oxides, whose O vacancies were 0.3 and 0.9 eV too high."}, "notes": ["It is in a supercell of 64 atoms that repeats every 11.8 Å.", "In the compound the chemical potential of In is at most its element's, and wherever it is lower, the vacancy costs less by as much.", "The search can miss a lower form, in which a neighbouring anion moves into the empty site. Our studies of charges, which also began from that form, put 8 of 47 such vacancies 0.3 to 1.2 eV lower when neutral.", "This functional tends to spread holes that may really be localised, with a distortion and a deep level, and no starting structure was made to localise a single one.", "Only the neutral defect was calculated, though in a crystal with a gap a charged one may cost less.", "The remaining notes are on the crystal's structure and ground state.", "Only estimates put some other structures of this formula higher, so one may still be lower. They rest partly on a stored DFT result in VASP's r²SCAN+rVV10, shifted by a fit to the scale of our DFT code's r²SCAN+rVV10, and partly on a structure that a learned potential relaxed, and DFT didn't."], "caution": "The crystal's structure or ground state is in some doubt; see the notes after the results.", "structure": {"cell": {"a": 5.875, "c": 11.654}, "sites": [["In", "4a", 0, 0, 0], ["Ga", "4b", 0, 0, 0.5], ["As", "8d", 0.2757, 0.25, 0.125]], "relaxed_in": "r²SCAN+rVV10", "starting_structure": "a calculated one from the Alexandria database"}, "values": {"formation_energy_with_its_atom_put_in_its_element_eV": 3.64, "the_same_with_no_atom_moved_eV": 4.27, "element_as": "fcc In (space group Fm-3m)", "change_of_net_moment_muB": null}, "ground_state": {"method": "r²SCAN+rVV10", "program": "our DFT code", "energy_above_hull_meV_per_atom": 8, "magnetic_order": "none"}, "notes_on_the_results": {"notes": ["Relaxing moves the nearest atoms: 4 As by 0.33 Å inwards.", "It has no moment in this cell, where both spins share an odd number of electrons equally, though a lone vacancy would have at least one unpaired. A state with 1.2 μB lies 0.03 eV lower in this cell. It was set aside, since it lies higher once each has its estimated correction for band filling. That estimate is rough for such a vacancy, so its moment is unsure. The crystal's gap in r²SCAN+rVV10 is 0.51 eV, and the vacancy leaves 3.0 holes in the valence band or near it. Electrons or holes crowd the band of so small a cell, and an estimate of that, 0.24 eV, has been taken off the energy. Even so, the vacancy's energy can lie 0.5 eV from a lone one's.", "A learned potential (PET-OMat) gave DFT its first guess, and found no other low minimum by pushing the atoms around this vacancy. From the undistorted crystal, DFT reached the same energy. Two further starting structures for DFT had a new bond between two of the vacancy's anions. Those gave no clearly lower form.", "The remaining notes are on the crystal's structure and ground state.", "At its size, the gap in r²SCAN+rVV10 is typically 20 to 40% too narrow, by our tests, and can be under half the real one."]}, "run_times": {"this_property": ["The learned potential PET-OMat, relaxations of a supercell with a vacancy (63 atoms, 1 defect position): 22 s on 16 vCPUs (Intel Xeon).", "Our DFT code, r²SCAN+rVV10 relaxation in a fixed cell, 9 runs (9 k-points): from 37 s (64 atoms, 4 steps) to 2.5 min (63 atoms, spin-polarised, 4 steps) on 16 vCPUs (AMD EPYC), summing to 14 min.", "Our DFT code, r²SCAN+rVV10 single point, 10 runs (63 atoms): from 27 s (9 k-points) to 1.8 min (9 k-points, spin-polarised) on 16 vCPUs (AMD EPYC), summing to 11 min.", "Our DFT code, r²SCAN+rVV10 single point, 2 runs (8 atoms): 10 s (72 k-points) and 16 s (256 k-points) on 4 vCPUs (AMD EPYC).", "Together these used 6.8 vCPU-hours.", "Its runs, timed or not, include those on the perfect crystal, but not any shared ones behind its element's energy."]}}